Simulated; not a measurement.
{"formula": "Cs2PtC2", "space_group": "P-3m1", "property": "point defect", "of": {"defect": "interstitial H"}, "method": {"name": "r²SCAN supercell at one k-point, searched from several starting structures in PBEsol, corrected for its size, and set against HSE06's band edges", "program": "VASP 6.6.1, with our DFT code for the band edges and the permittivity, and pydefect 0.10.1 for the correction", "known_error": "Hydrogen's levels were 0.07 eV from measured ones on average in eight semiconductors; formation energies were 0.5 eV off for Schottky and Frenkel pairs, nearly all in halides, and a like calculation of neutral oxygen vacancies was 0.8 eV off."}, "notes": ["Charges from +1 to −1 were calculated, in a supercell of 50 atoms whose images lie 11.4 Å apart. There, at one mean-value k-point, away from Γ, VASP relaxed eight defect structures with PBEsol, and then, with r²SCAN, the best at each charge that the defect held. A relaxation stops, often at its first step in the second functional, once it is predicted to gain under 4 meV more in the first or 8 meV in the second, and that gain is counted. One that runs out of steps may have up to 50 meV left. The size correction (after Kumagai and Oba) uses a static permittivity of 7 to 27 by axis.", "H₂ is taken as no richer than at 1000 K and 1 bar, and all else is at 0 K.", "Only its likeliest places were calculated, so a lower one may have been missed. Only the nearest neighbours are listed, so longer bonds may be left out.", "The remaining notes are on the crystal's structure and ground state.", "In an intermetallic compound, boride, carbide or silicide of a transition metal, the gap in r²SCAN can be too wide as well as too narrow.", "With spin–orbit coupling a gap in r²SCAN is usually too narrow, so it needn't be nearer the real one than the gap without."], "caution": "Some of these results are doubtful; see the notes after them.", "structure": {"cell": {"a": 5.69, "c": 5.216}, "sites": [["Cs", "2d", "1/3", "2/3", 0.2757], ["Pt", "1a", 0, 0, 0], ["C", "2c", 0, 0, 0.3786]], "relaxed_in": "r²SCAN", "starting_structure": "a measured one from the Crystallography Open Database"}, "values": {"host_band_gap_eV": 1.93, "stable_charges": [1, 0, -1], "transition_levels": [{"charges": "+1/0", "above_valence_band_eV": 0.5, "below_conduction_band_eV": 1.43}, {"charges": "0/-1", "above_valence_band_eV": 1.32, "below_conduction_band_eV": 0.61}], "formation_energy_with_fermi_level_at_valence_band_top_eV": {"+1": 0.82, "0": 1.33, "-1": 2.65}, "formation_energy_with_fermi_level_in_mid_gap_eV": 1.33, "growth_for_these_energies": {"favours_the_defect": "most", "chemical_potentials_from_elements_at_0_K_eV": {"H": -0.71}, "in_equilibrium_with": ["H₂ gas at 1000 K and 1 bar"]}, "unpaired_electrons": {"+1": 0, "0": 1, "-1": 0}}, "ground_state": {"method": "r²SCAN", "program": "our DFT code", "energy_above_hull_meV_per_atom": 0, "magnetic_order": "none"}, "notes_on_the_results": {"notes": ["Aligned by the mean electrostatic potential, HSE06's valence-band top lies 0.42 eV below r²SCAN's, and its conduction-band bottom 0.17 eV above r²SCAN's, whose gap is 1.34 eV with the supercell's settings. These values leave out spin–orbit coupling, which narrows the ground state's gap by 0.41 eV. Unless it is said below, a deep level stays put while those edges move, so its depth changes by that edge's shift.", "At a charge of +1, it has 1 C at 1.22 Å. At a charge of 0, with one unpaired electron and 49% of the atoms' spin on one Pt, it has 1 Pt at 1.65 Å. At a charge of −1, it has 5 Cs at 2.75 to 2.99 Å.", "At a charge of −1 the defect can capture a hole from the valence-band top, which frees 1.32 eV. Its luminescence isn't settled, since with the atoms held the charge of 0 didn't stay on the defect, so these numbers are only for information. The atoms then rearrange, by 13.2 amu^½ Å in mass-weighted distance, and give 0.95 eV to phonons, so the emission peaks at 0.37 eV. Of that relaxation, 0.09 eV is the correction for the cell's size, mostly for the ions' polarisation beyond it. The motion and its forces are only those within the cell. An atom moves by 1.5 Å or more, so that distance is too long if a like site lies nearer. By the forces that set off that motion, the phonons' mean energy is 14 meV, and so the Huang–Rhys factor is 68. That makes the band 0.27 eV wide at half its height in the cold, and 0.53 eV at 300 K. The two states' parabolas cross 0.04 eV up, which is the classical barrier to capture without light. Any error in HSE06's gap passes into these energies."]}, "run_times": {"this_property": ["Our DFT code, r²SCAN single point, 2 runs (5 atoms): 7 s (80 k-points) and 7 s (336 k-points) on 4 vCPUs (AMD EPYC).", "Our DFT code, HSE06 single point with band energies (5 atoms, 5×5×5 k-mesh, bands at 8 k-points): 74 s on 16 vCPUs (Intel Xeon).", "Our DFT code, r²SCAN single point with band energies (5 atoms, 150 k-points, bands at 4 k-points): 7 s on 4 vCPUs (Intel Xeon).", "Our DFT code, r²SCAN DFPT Γ-point phonons, permittivity and Born charges with their ground state (5 atoms, 180 k-points, 9×9×9 k-mesh for the density and further k-points of its own for the field's response): 30 s on 16 vCPUs (AMD EPYC).", "Our DFT code, r²SCAN DFPT Γ-point phonons with their ground state (5 atoms, 750 k-points): 24 s on 16 vCPUs (AMD EPYC).", "pydefect, finite-size charge corrections, 9 runs: 2 to 4 s each on 4 vCPUs, summing to 25 s.", "Its runs, timed or not, include those on the perfect crystal, and any on an element, but not those behind its hull of competing phases."]}}